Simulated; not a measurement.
{"formula": "Ca2Ir3O8", "space_group": "R-3m", "property": "magnetic moments under pressure", "method": {"name": "r²SCAN, from cells of slightly less and more volume with the shape and atoms relaxed, at 0 K", "program": "dft", "known_error": "In our tests of r²SCAN on three strongly magnetic metals, the net moment's fall with pressure was within 12% of the measured one in two of them, but three times too small in YFe₂, and in 29 crystals whose d ln m/d ln V was 1 or more, another meta-GGA found no magnetic order in half, and typically differed by a factor of two in the rest."}, "notes": ["The values leave out spin–orbit coupling.", "The remaining notes are on the crystal's structure and ground state.", "Without a U, r²SCAN can turn an insulating oxide or halide with moments into a metal.", "r²SCAN can give a metal moments that are too large, or that the real one lacks, and can choose the wrong order."], "caution": "Some of these results are doubtful; see the notes after them.", "structure": {"cell": {"a": 6.268, "c": 14.942}, "sites": [["Ca", "6c", 0, 0, 0.354], ["Ir", "9d", 0.5, 0, 0.5], ["O", "6c", 0, 0, 0.1054], ["O", "18h", 0.1488, 0.8512, 0.235]], "relaxed_in": "r²SCAN", "starting_structure": "a calculated one, made by putting other elements into a structure from the Materials Project or the Crystallography Open Database and relaxing it with the learned potential PET-OMat"}, "values": {"log_moment_slope_with_log_volume": 0.38, "hydrostatic_bulk_modulus_GPa": 130}, "ground_state": {"method": "r²SCAN", "program": "dft", "energy_above_hull_meV_per_atom": 56, "magnetic_order": "ferromagnetic", "kind_of_order_is_decided_in_this_method": false}, "notes_on_the_results": {"notes": ["With 2% less and more volume (steps of 0.02 in ln V), and the shape and atoms relaxed, in the same magnetic order, the pressure changes by +2.71 and −2.49 GPa, which is a bulk modulus of 130 GPa. Each 1% of volume changes a by 0.21% and c by 0.58%.", "The integral of the spin density's size, which is 0.08 μB per atom, changes by −0.94% when squeezed and by +0.57% when stretched, so d ln m/d ln V is 0.38. The net moment changes by −0.008 and +0.003 μB per formula unit.", "Its elastic constants didn't settle whether the structure is mechanically stable, and these results are for it with its symmetry kept.", "The remaining notes are on the crystal's structure and ground state.", "The magnetic order is undecided, since a rougher run with opposed spins, which are slight within the atomic spheres, ended near or below parallel spins and wasn't followed up.", "Spin–orbit coupling takes the ground state's density of states at the Fermi level from 0.23 to 0.43 per eV per atom."]}, "run_times": {"this_property": ["r²SCAN relaxation in a fixed cell, 5 runs (13 atoms, 8×8×8 k-mesh, spin-polarised): from 20 s (2 steps) to 28 s (4 steps) on 16 vCPUs (AMD EPYC), summing to 2.0 min."]}}